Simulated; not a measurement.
{"material": "amorphous B₄₆Si₂₆P₁₈Al₁₀ oxide", "family": "silicate glasses and oxynitrides", "design": {"base": "B", "second": "P", "second_percent": 18, "third": "Al", "third_percent": 10, "fourth": "Si", "fourth_percent": 26, "nitrogen": 0}, "nominal_atomic_percent": {"Al": 3.56, "B": 16.37, "O": 64.41, "P": 6.41, "Si": 9.25}, "method": "One cell of this glass, which learned potentials quenched from the melt and DFT then relaxed. One cell's values scatter about the glass's. Springs kept the hot anions from pairing. So fast a quench leaves more disorder than a real glass has, and the composition may really crystallise or unmix. VASP then calculated the cells in r²SCAN+rVV10 at one k-point, without spin. A cell counts as relaxed if no force is over 0.15 eV/Å. A learned potential proposes how the ions follow a strain or a field, and directions in which it slides are pinned. That can leave one cell's modulus a fifth too high. The moduli are Voigt's averages, an upper bound. Neighbours are counted within 1.32 times the cation's usual distance to its three nearest anions, and their means are over the cations. The mean bond length averages each kind of bond's median. The formation energy is from the elements' crystals and molecules, whose runs had their own cutoff and k-meshes, with no correction. The electrons' responses are plain r²SCAN's. The spectrum is of independent electrons on a finer mesh, with the empty bands raised by HSE06's shift. Tauc's line is fitted where α is 30,000 to 200,000 per cm, and no gap is given where it ends well below the cells' lowest transitions. The index is at 633 nm, from ε∞ in a finite field, with that spectrum's dispersion.", "check_against_measurements": {"summary": "Against measurements on dense films and bulk glasses of oxides and oxynitrides, this method's mean error, and its root-mean-square error in a change, were: density 1% low and 5% (45 cases); Young's modulus 18% low and 21% (29 cases); index 1% high and 3% (34 cases); dielectric constant κ 3% low and 37% (76 cases); Tauc gap 13% low and 23% (31 cases, and 1 with no value). Over amorphous materials of all sorts, they were 1% high and 2% for 50 bond lengths, and 1% high and 13% for 53 coordination numbers. No formation energy or thermal conductivity was compared.", "properties": {"density": {"bar": "met", "least_change_taken_as_resolved": "12%"}, "Young's modulus": {"bar": "missed, with an error in a change of 21% (23% among films), against a bar of 11% and 64% for predicting no change", "least_change_taken_as_resolved": "26%"}, "refractive index": {"bar": "missed, with an error in a change of 4.1% among films, against a bar of 3.5% and 19% for predicting no change", "least_change_taken_as_resolved": "7%"}, "dielectric constant κ": {"bar": "missed, with an error in a change of 37% (45% among films), against a bar of 15% and 90% for predicting no change", "least_change_taken_as_resolved": "57%"}, "Tauc gap": {"bar": "missed, with an error in a change of 23%, against a bar of 9% and 39% for predicting no change", "least_change_taken_as_resolved": "26%"}, "mean bond length": {"bar": "missed, with an error in a change of 2.7% among films, against a bar of 2% and 22% for predicting no change", "least_change_taken_as_resolved": "4%"}, "mean coordination number": {"bar": "missed, with an error in a change of 13% (15% among films), against a bar of 10% and 69% for predicting no change", "least_change_taken_as_resolved": "17%"}}}, "atoms_in_the_cell": {"Al": 3, "B": 16, "O": 64, "P": 7, "Si": 9}, "density_g_per_cm3": 2.241, "youngs_modulus_gpa": 52.511, "mean_coordination": 3.657, "mean_bond_length_angstrom": 1.516, "formation_energy_ev_per_atom": -2.63, "static_dielectric_constant": 4.045, "refractive_index": 1.495, "tauc_gap_ev": 7.814, "bulk_modulus_gpa": 23.98, "shear_modulus_gpa": 23.132, "electronic_dielectric_constant": 2.211, "hse06_gap_between_levels_at_gamma_ev": 6.811, "failures": [], "structure_from_the_learned_potential": {"cubic_cell_side_angstrom": 10.852, "positions_angstrom": {"Al": [[4.725, 9.177, 6.125], [8.276, 2.12, 0.802], [1.268, 0.221, 9.66]], "B": [[9.195, 7.998, 7.545], [9.098, 3.58, 4.537], [5.655, 6.015, 9.999], [6.298, 0.233, 7.305], [10.245, 3.149, 2.62], [5.602, 6.264, 1.96], [1.514, 4.931, 6.441], [6.079, 3.228, 1.822], [8.78, 9.454, 9.67], [7.083, 8.019, 2.938], [6.209, 1.238, 3.245], [5.512, 4.238, 5.647], [6.98, 10.543, 0.206], [0.337, 0.553, 7.0], [7.573, 10.253, 4.054], [7.487, 7.14, 0.622]], "O": [[9.776, 9.486, 10.63], [8.51, 2.767, 5.449], [2.156, 2.183, 2.423], [4.724, 4.891, 10.22], [5.611, 7.572, 2.548], [9.034, 9.036, 8.39], [7.532, 0.558, 1.021], [2.582, 4.273, 0.716], [6.372, 5.281, 5.412], [4.064, 9.305, 9.072], [0.241, 0.228, 8.297], [8.871, 2.218, 10.061], [0.125, 10.487, 6.002], [5.162, 0.505, 2.643], [3.43, 0.459, 0.926], [10.302, 3.242, 3.991], [8.2, 3.495, 7.84], [5.609, 10.206, 0.394], [7.549, 7.199, 4.001], [6.742, 5.598, 9.103], [8.69, 10.014, 4.786], [2.122, 5.83, 5.649], [9.093, 4.934, 9.683], [4.416, 9.136, 4.469], [3.982, 9.202, 1.957], [8.235, 7.179, 10.302], [0.296, 8.469, 1.579], [7.318, 1.122, 7.198], [1.432, 10.5, 2.553], [5.27, 0.541, 8.273], [2.883, 0.645, 9.014], [7.047, 0.673, 4.123], [6.203, 9.989, 6.559], [1.014, 1.126, 0.271], [0.169, 4.57, 6.391], [2.645, 7.163, 8.713], [4.247, 5.911, 1.562], [5.059, 7.208, 9.572], [5.967, 3.144, 6.327], [9.393, 2.308, 2.064], [7.535, 9.919, 9.967], [0.06, 8.898, 3.978], [1.389, 9.443, 10.382], [0.279, 3.911, 1.865], [4.598, 7.754, 7.157], [3.967, 6.658, 4.042], [2.249, 8.147, 3.149], [8.719, 6.703, 7.91], [7.001, 9.39, 3.203], [0.077, 7.218, 10.233], [4.237, 4.266, 5.184], [0.67, 1.819, 6.573], [8.513, 4.714, 4.029], [2.433, 4.617, 3.343], [4.709, 3.455, 1.485], [10.782, 3.207, 8.686], [6.263, 2.567, 3.029], [2.159, 4.003, 7.268], [6.998, 3.321, 0.884], [6.329, 6.363, 0.547], [9.725, 8.131, 6.305], [3.501, 10.29, 6.86], [6.287, 5.29, 2.728], [7.856, 7.796, 1.69]], "P": [[1.057, 9.014, 2.819], [8.198, 6.071, 9.212], [0.217, 8.555, 10.785], [4.071, 4.63, 0.728], [3.891, 10.655, 8.282], [4.604, 10.501, 1.516], [3.976, 7.733, 8.566]], "Si": [[10.048, 9.395, 5.319], [7.475, 2.643, 6.675], [9.229, 3.37, 9.071], [1.933, 0.871, 1.526], [3.215, 5.358, 4.553], [1.835, 3.758, 2.15], [4.04, 8.124, 3.312], [0.689, 3.257, 7.28], [7.197, 5.632, 4.066]]}}, "structure_relaxed_by_dft": {"cubic_cell_side_angstrom": 10.899, "positions_angstrom": {"Al": [[4.764, 9.209, 6.167], [8.326, 2.134, 0.807], [1.285, 0.19, 9.704]], "B": [[9.2, 8.037, 7.571], [9.128, 3.6, 4.549], [5.694, 6.049, 10.057], [6.32, 0.248, 7.339], [10.303, 3.153, 2.624], [5.622, 6.289, 1.966], [1.487, 4.92, 6.404], [6.123, 3.252, 1.838], [8.812, 9.468, 9.727], [7.109, 8.063, 2.937], [6.23, 1.251, 3.265], [5.538, 4.281, 5.661], [7.018, 10.59, 0.217], [0.292, 0.555, 7.044], [7.595, 10.297, 4.062], [7.515, 7.174, 0.622]], "O": [[9.812, 9.488, 10.69], [8.541, 2.799, 5.476], [2.184, 2.186, 2.407], [4.746, 4.931, 10.261], [5.624, 7.598, 2.557], [9.058, 9.054, 8.444], [7.57, 0.58, 1.013], [2.62, 4.276, 0.699], [6.394, 5.328, 5.412], [4.108, 9.341, 9.131], [0.251, 0.246, 8.351], [8.91, 2.254, 10.11], [0.076, 10.518, 6.064], [5.188, 0.515, 2.652], [3.455, 0.438, 0.937], [10.334, 3.261, 3.996], [8.236, 3.513, 7.873], [5.642, 10.258, 0.421], [7.577, 7.228, 3.992], [6.782, 5.623, 9.157], [8.72, 10.046, 4.778], [2.098, 5.822, 5.617], [9.13, 4.967, 9.71], [4.452, 9.149, 4.514], [4.02, 9.259, 1.997], [8.272, 7.2, 10.351], [0.305, 8.558, 1.61], [7.328, 1.154, 7.23], [1.461, 10.557, 2.581], [5.291, 0.537, 8.321], [2.901, 0.605, 9.062], [7.074, 0.677, 4.137], [6.232, 10.047, 6.593], [1.036, 1.095, 0.269], [0.128, 4.575, 6.38], [2.721, 7.183, 8.785], [4.269, 5.932, 1.555], [5.129, 7.259, 9.623], [6.004, 3.192, 6.348], [9.462, 2.306, 2.053], [7.569, 9.938, 10.039], [0.083, 8.974, 4.013], [1.369, 9.458, 10.416], [0.306, 3.914, 1.874], [4.649, 7.801, 7.218], [3.952, 6.684, 4.031], [2.262, 8.214, 3.165], [8.737, 6.736, 7.951], [7.01, 9.432, 3.216], [0.08, 7.222, 10.373], [4.257, 4.311, 5.208], [0.575, 1.828, 6.589], [8.532, 4.725, 4.027], [2.483, 4.612, 3.321], [4.759, 3.485, 1.469], [10.814, 3.253, 8.709], [6.277, 2.582, 3.046], [2.13, 3.981, 7.236], [7.065, 3.348, 0.92], [6.361, 6.386, 0.552], [9.722, 8.174, 6.327], [3.541, 10.312, 6.914], [6.308, 5.312, 2.731], [7.87, 7.855, 1.682]], "P": [[1.07, 9.078, 2.849], [8.232, 6.104, 9.255], [0.211, 8.578, 10.864], [4.104, 4.652, 0.722], [3.924, 10.682, 8.335], [4.634, 10.549, 1.536], [4.039, 7.772, 8.631]], "Si": [[10.069, 9.436, 5.339], [7.505, 2.672, 6.701], [9.262, 3.399, 9.11], [1.956, 0.862, 1.53], [3.226, 5.372, 4.543], [1.867, 3.76, 2.131], [4.067, 8.162, 3.334], [0.643, 3.27, 7.286], [7.227, 5.659, 4.067]]}}, "run_times": ["melt and quench on the learned potential PET-MAD-S 1.6 (with VASP's single points, to correct its pressure), 6 runs (98 to 101 atoms): 5,558 to 10,065 s each on 4 vCPUs (AMD EPYC).", "r²SCAN+rVV10 relaxation in VASP, 6 runs (98 to 101 atoms): 299 to 1,452 s each on 16 vCPUs (AMD EPYC, Intel Xeon).", "r²SCAN response to a field in VASP, 4 runs (98 to 101 atoms): 1,039 to 1,450 s each on 16 vCPUs (AMD EPYC, Intel Xeon).", "r²SCAN response to a field in VASP (again, by damped steps, as the Born charges had missed their sum rule), 2 runs (98 to 99 atoms): 1,577 to 1,958 s each on 16 vCPUs (AMD EPYC).", "r²SCAN+rVV10 force constants in VASP, 4 runs (98 to 101 atoms): 504 to 958 s each on 16 vCPUs (AMD EPYC, Intel Xeon).", "r²SCAN+rVV10 elastic constants in VASP, 6 runs (98 to 101 atoms): 701 to 1,150 s each on 16 vCPUs (AMD EPYC, Intel Xeon).", "HSE06 levels in VASP, 4 runs (98 to 101 atoms): 95 to 309 s each on 16 vCPUs (AMD EPYC, Intel Xeon).", "r²SCAN optical spectrum in VASP, 4 runs (98 to 101 atoms): 323 to 621 s each on 16 vCPUs (AMD EPYC, Intel Xeon)."]}